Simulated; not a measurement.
{"formula": "PuMoO6", "space_group": "P2_1/c", "property": "magnetic ground state among collinear orders", "method": {"name": "r²SCAN+U (U = 1 eV on Pu and 2.7 eV on Mo)", "program": "dft", "known_error": "Our tests don't give its error for the magnetic order of a compound of Np or Pu, and it can choose the wrong order, or give one to a crystal that really has none."}, "notes": ["The moments are spins alone, and a site's is that within a sphere whose radius is about 0.4 of its atom's shortest bond.", "A label such as O1 counts that element's sites, in the structure's order.", "The values with spin–orbit coupling rest on a further run, with no atom moved and the spins started along c. All the others leave it out. A small change in an actinide's spin doesn't show that the coupling matters little.", "The moments on plutonium are the spins alone, without the orbital moment, which opposes the spin and is usually as large or larger. The real moments on plutonium, and their order, may be quite different, or they may vanish."], "caution": "Some of these results are doubtful; see the notes after them.", "values": {"magnetic_order": "antiferromagnetic", "kind_of_order_is_decided_in_this_method": false, "net_moment_μB_per_formula_unit": 0.0, "site_moments_μB": {"Pu": [1.63, -1.63], "O1": [0.11, -0.11], "O4": [0.12, -0.12]}, "with_spin_orbit": {"sizes_of_spin_moments_μB": {"Pu": 1.49}}, "without_it_on_the_same_k_points": {"sizes_of_spin_moments_μB": {"Pu": 1.63}}, "list_of_orders": [{"order": "the ground state's order (spins opposed in none of the Pu–Pu pairs at 4.30 Å, 1/3 at 5.65 Å and all at 5.92 Å)", "energy_meV_per_magnetic_atom": -0.1}, {"order": "spins opposed in none of the Pu–Pu pairs at 4.30 Å, 1/3 at 5.65 Å and none at 5.92 Å", "energy_meV_per_magnetic_atom": 0.0}, {"order": "parallel spins", "energy_meV_per_magnetic_atom": 0}, {"order": "spins opposed in none of the Pu–Pu pairs at 4.30 Å, none at 5.65 Å and all at 5.92 Å", "energy_meV_per_magnetic_atom": 0.1}, {"order": "spins opposed in all of the Pu–Pu pairs at 4.30 Å, none at 5.65 Å and all at 5.92 Å", "energy_meV_per_magnetic_atom": 0.7}]}, "structure": {"cell": {"a": 7.222, "b": 5.649, "c": 13.733, "beta": 103.91}, "sites": [["Pu", "4e", 0.1682, 0.1957, 0.3521], ["Mo", "4e", 0.2879, 0.5775, 0.6075], ["O", "4e", 0.0894, 0.4614, 0.2884], ["O", "4e", 0.1329, 0.6824, 0.1116], ["O", "4e", 0.2002, 0.0986, 1], ["O", "4e", 0.2404, 0.5705, 0.9121], ["O", "4e", 0.2923, 0.0921, 0.2155], ["O", "4e", 0.4798, 0.1762, 0.8909]], "relaxed_in": "r²SCAN+U (U = 1 eV on Pu and 2.7 eV on Mo)", "starting_structure": "a guess, made by putting other elements into another crystal's structure, and relaxing or resizing it with learned potentials"}, "ground_state": {"method": "r²SCAN+U", "program": "dft", "energy_above_hull_meV_per_atom": 16}, "notes_on_the_results": {"notes": ["By their coarse meshes of k-points, the list's energies can be several meV off.", "The lowest orders that were compared lie within 1 meV per magnetic atom of each other, so in this method the crystal would order only below about 10 K, if at all, unless other pairs of spins couple more strongly.", "The magnetic order is undecided, since the lowest states are too close to rank with confidence. One of them has a net moment of 2.0 μB per formula unit, and the values are for another. Spins are parallel out to 4.30 Å, and opposed in 1/3 of the Pu–Pu pairs at 5.65 Å and in all at 5.92 Å. The spins form alternating (111) layers, 1.6 to 2.4 Å apart.", "This is the lowest state found from 14 collinear starts. The list's distances and energies, per Pu, are from rougher runs with fewer k-points, on the structure relaxed from parallel spins. With the full k-points, and relaxed only where that promised a gain, this state lies 0.1 meV per Pu below parallel spins. Relaxing this order promised next to no gain, so its structure is the one to which the parallel start relaxed. The gap depends on the order: in r²SCAN+U and on the same k-points, another state, with a net moment of 2.0 μB per formula unit, has a gap that is 0.11 eV narrower. The list leaves out further states, from +0.3 up.", "The electrons with a U may settle in several states, and this is the lowest that a search found in this cell."]}}